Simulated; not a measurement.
{"formula": "BiGa2O2(AsO4)", "space_group": "C2/c", "property": "orbital make-up of the electronic states", "method": {"name": "r²SCAN, with Löwdin's projections of the states", "program": "our DFT code", "known_error": "In our tests on 61 crystals, our DFT code and VASP agreed within 0.05 eV on a centre and 1 point on a share nine times in ten, but another choice of orbitals often changes a share by 10 to 60% of itself, and typically moves a centre by 0.1 eV, or by 0.3 for an early metal's d and 0.7 for a metal's p."}, "notes": ["Our DFT code projects the states on free atoms' orbitals, made orthogonal by Löwdin's method, and our own script averages over energy, so counts and shares are approximate.", "A shell's centre is the mean energy of the middle 80% of its filled states, over all its element's atoms, and its marks are the means around their 10% and 90% points. Its count includes its share of the bonds, so a formally empty shell has one too.", "What a shell has below the lowest energy that is counted, as in the 2s bands of N, O and F, is left out, so its count can be short.", "Energies are from the valence-band top, and states are counted down to −12 eV, or −17 for Bi 6s, Ga 4s and As 4s. A shell may have gaps between its marks, so its centre is a mean and needn't be a level. Weight in a distant band can pull a mark far out, and the centre too.", "The shares of the highest filled and the lowest empty state are means over any states that are degenerate with them. Those within 0.3 eV can differ, since a flatter band nearby can outweigh that state.", "The rest of the states lies in shells that aren't named, such as most elements' outer s, or in no orbital, as between the atoms.", "These states are calculated without spin–orbit coupling, which would split Bi 6p.", "The remaining notes are on the crystal's structure and ground state.", "With spin–orbit coupling a gap in r²SCAN is usually too narrow, so it needn't be nearer the real one than the gap without."], "values": {"filled_shells": {"Bi 6s": {"electrons_per_atom": 1.8, "centre_eV": -8.18, "lower_mark_eV": -10.4, "upper_mark_eV": -0.8}, "Bi 6p": {"electrons_per_atom": 1.2, "centre_eV": -3.88, "lower_mark_eV": -5.6, "upper_mark_eV": -1.7}, "Ga 4s": {"electrons_per_atom": 0.5, "centre_eV": -6.22, "lower_mark_eV": -8.9, "upper_mark_eV": -3.9}, "Ga 4p": {"electrons_per_atom": 0.8, "centre_eV": -4.03, "lower_mark_eV": -6.7, "upper_mark_eV": -2.1}, "As 4s": {"electrons_per_atom": 1.4, "centre_eV": -7.27, "lower_mark_eV": -10.5, "upper_mark_eV": -0.4}, "As 4p": {"electrons_per_atom": 1.7, "centre_eV": -3.99, "lower_mark_eV": -6.2, "upper_mark_eV": -0.5}, "O 2p": {"electrons_per_atom": 5.0, "centre_eV": -3.02, "lower_mark_eV": -6.4, "upper_mark_eV": -1.1}}, "shares_within_0.3_eV_of_the_valence_band_top_percent": {"O 2p": 65, "As 4s": 11, "As 4p": 11, "Bi 6s": 7, "Bi 6p": 3, "Ga 4p": 2, "the rest": 2}, "shares_within_0.3_eV_of_the_conduction_band_bottom_percent": {"Bi 6p": 41, "As 4p": 19, "O 2p": 10, "Ga 4s": 8, "Ga 4p": 3, "the rest": 18}, "shares_of_the_highest_filled_state_percent": {"O 2p": 68, "As 4p": 8, "Bi 6s": 8, "As 4s": 8, "Bi 6p": 4, "Ga 4p": 2, "the rest": 3}, "shares_of_the_lowest_empty_state_percent": {"Bi 6p": 42, "As 4p": 20, "Ga 4s": 8, "O 2p": 8, "Ga 4p": 3, "the rest": 19}}, "structure": {"cell": {"a": 10.333, "b": 9.871, "c": 5.638, "beta": 103.35}, "sites": [["Bi", "4e", 0, 0.1662, 0.25], ["Ga", "8f", 0.2225, 0.1014, 0.7994], ["As", "4e", 0, 0.6431, 0.25], ["O", "8f", 0.1095, 0.2414, 0.6458], ["O", "8f", 0.1116, 0.3281, 0.1025], ["O", "8f", 0.1661, 0.0193, 0.0472]], "relaxed_in": "r²SCAN", "starting_structure": "a calculated one from the Alexandria database"}, "ground_state": {"method": "r²SCAN", "program": "our DFT code", "energy_above_hull_meV_per_atom": 70, "magnetic_order": "none"}, "notes_on_the_results": {"notes": ["The remaining notes are on the crystal's structure and ground state.", "Without spin–orbit coupling, a wide gap in r²SCAN of an oxide of Bi is typically within about 10% of the measured edge of absorption."]}, "run_times": {"this_property": ["Our DFT code, r²SCAN single point with density of states (20 atoms, 80 k-points, 640-point k-mesh for the density of states): 70 s on 16 vCPUs (Intel Xeon)."]}}